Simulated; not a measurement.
{"property": "binding of a point defect to a dislocation", "host": "BN", "host_structure": "zinc-blende", "dislocation": "perfect screw dislocation", "burgers_vector": "1/2⟨110⟩, 2.55 Å long", "line": "⟨110⟩", "form": "another bonding, which relaxed from the start 'shuffle set, in the middle of a six-membered ring' (rings as seen along the line)", "defect": "B vacancy", "series": ["Substitutes for B, and its vacancy, at the perfect screw dislocation (glide set) in c-BN, by defect", "B vacancy at the dislocations of c-BN, by dislocation"], "definition": "The defect's energy in the perfect crystal less that at its best place found at the core, each over the same cell without it, so that a positive value means attraction. The defect is defined by the atoms added and removed, and may take any shape. The main value has the Fermi level at the middle of each method's own gap, and on each side the charge that HSE06 makes stable there, among those found. The cores' own bands keep their filling.", "cell": "A periodic cell of 576 atoms, 10.2 Å long along the line, has two straight dislocations of opposite sign. Each lies 13 Å from the nearest other, and the cell was strained to cancel its mean stress, except along the line. They were begun undissociated, and the cell is too small for widely split partials. One dislocation takes the defect.", "method": "Plane-wave PAW DFT in our DFT code, at 0 K, with no vibrations or spin–orbit coupling. Every run has a cutoff of 330 eV (the middle of its fade, and below the program's default for many elements) and Gaussian smearing of 0.01 eV. r²SCAN relaxed the structures, at its own lattice. The values in HSE06 and a dielectric-dependent r²SCAN hybrid (22.4% exact exchange, which is 1/ε∞ in r²SCAN) are single points on those. Each supercell's energy follows our DFT code's search for lower electronic states, magnetic ones included. The reference is a perfect supercell of 576 atoms with the same length along the line. Forces are under 0.02 eV/Å, at the k-point (¼, ¼, ¼). Charged cells have Kumagai and Oba's correction, with r²SCAN's static permittivity (a mean of 6.9), and the two cells are aligned by the potential at the atoms farthest from the cores. A charge counts only where our own test finds its carriers bound to the defect, and not spread through the cell or along a core. A carrier that only a hybrid's own relaxation would trap is missed.", "search": "At the core the learned potential PET-MAD made 53 relaxations, from unlike sites and from random leaps. At each charge of the main search another learned potential relaxed 28 starts. In 160 more in all, a neighbour had filled the vacancy. DFT relaxed 26 structures: the lowest of those and some sites picked for their strain or bonding, and at other charges its own lowest and some with a bond opened. The perfect crystal was searched likewise, with 4 in DFT. At the charge −1 at the core, r²SCAN's lowest state is a triplet, but the energy in HSE06 and the dielectric-dependent r²SCAN hybrid is that of another structure (4 N + 1 B at 1.71–2.08 Å from the defect's middle), which in r²SCAN has no net spin and lies 0.08 eV higher.", "known_errors": "This kind of calculation missed its small check against measurements. In Si, r²SCAN binds neutral O 44% and neutral B 90% more strongly than measured, and neutral Au 53% more weakly, though measurements average over sites. A weaker check of sites, mostly against images of nitride alloys, passed with 9 of 10: in eight cases in GaN, AlN and diamond (four from one experiment) r²SCAN puts the solute on the observed side of the core, as its size alone would, and in GaN it picks the dislocation that gathers more Al, but not the one that gathers more Mg. Binding energies in other hosts, and the charge levels, are unchecked. In 15 repeats, a cell with 1.8 times the atoms changed r²SCAN's binding by 0.025 eV (3%) on average, and by up to 0.08 eV (20%) for a charged dopant in GaAs. In 5, a longer line changed it by 0.016 eV (1%) on average. In 29 random cases, two searches from different seeds, one twice as wide and neither with exchanges of atoms, gave main values within 0.05 eV in 25. For a vacancy and an interstitial in SiC they differed by 0.6 and 0.7 eV (19 and 66%). In 6 cases the energy at some charge differed by over 0.1 eV, so the other charges and the levels are less sure. On 67 bindings in 14 semiconductors, r²SCAN in VASP differed by 0.024 eV (2%) on average, and at most by 0.18 eV (43%), for Cu in InP. That leaves out five in which VASP ended in another spin state, and those in which it gave no value. In 58 tests of r²SCAN, PBEsol and RPBE on small cells, these settings gave forces within 0.5% of those at 600 eV with the default cores.", "charge": {"at_the_core": -1, "in_the_perfect_crystal": -2}, "binding_energy_eV": {"r²SCAN": 2.44, "HSE06": 3.07, "dielectric-dependent r²SCAN hybrid": 3.0}, "agreement": "All find attraction. They span 0.63 eV, or 22% of their mean size.", "by_charge": {"+3": {"r²SCAN at the core": "leaves holes in a band", "r²SCAN in the perfect crystal": "not calculated"}, "+2": {"r²SCAN at the core": "leaves holes in a band", "r²SCAN in the perfect crystal": "not calculated"}, "+1": {"r²SCAN at the core": "1 N at 1.40 Å from the defect's middle, 0.0 μB", "r²SCAN in the perfect crystal": "not calculated"}, "0": {"r²SCAN at the core": "1 N + 2 B at 1.45–1.62 Å from the defect's middle, 1.0 μB, and metastable, as freeing carriers to a band gains 0.61 eV", "r²SCAN in the perfect crystal": "4 N at 1.70 Å from the defect's middle, 3.0 μB"}, "−1": {"r²SCAN at the core": "3 N at 1.39–1.60 Å from the defect's middle, 2.0 μB", "r²SCAN in the perfect crystal": "4 N at 1.69–1.70 Å from the defect's middle, 2.0 μB", "binding_eV": {"r²SCAN": 2.62, "HSE06": 3.13}}, "−2": {"r²SCAN at the core": "4 N at 1.63–1.94 Å from the defect's middle, 1.0 μB", "r²SCAN in the perfect crystal": "4 N at 1.69–1.70 Å from the defect's middle, 1.0 μB", "binding_eV": {"r²SCAN": 2.61, "HSE06": 2.69}}, "−3": {"r²SCAN at the core": "4 N at 1.64–1.95 Å from the defect's middle, 0.0 μB", "r²SCAN in the perfect crystal": "4 N at 1.70 Å from the defect's middle, 0.0 μB", "binding_eV": {"r²SCAN": 2.62, "HSE06": 2.66}}}, "charge_levels": {"about": "Transitions between the charges that count, in eV above the perfect crystal's valence edge, so with no shallow, hydrogen-like ones. HSE06 has only the charges that r²SCAN makes stable, or nearly so, in or near its gap, at the core or in the crystal. The core's are given only within the window in which the clean core stays neutral, as judged by the clean array's bands and by opening or forming a bond to trap two carriers, with like trials of one.", "r²SCAN": {"crystal's_gap": 5.0, "in_the_perfect_crystal": {"0/−1": 1.65, "−1/−2": 2.32, "−2/−3": 3.08}, "window": [1.66, 3.68], "at_the_core": {"−1/−2": 2.34, "−2/−3": 3.07}, "binding_eV_with_the_Fermi_level_at_the_window's_ends": [2.62, 2.62]}, "HSE06": {"crystal's_gap": 5.79, "in_the_perfect_crystal": {"0/−1": 2.37, "−1/−2": 2.83, "−2/−3": 3.45}, "window": [1.71, 4.51], "at_the_core": {"+1/−1": 1.82, "−1/−2": 3.28, "−2/−3": 3.47}, "binding_eV_with_the_Fermi_level_at_the_window's_ends": [2.69, 2.66]}}, "by_place": {"about": "r²SCAN's binding at each unlike place that it relaxed, with the charge −3 there and in the perfect crystal. It leaves out 1 where the defect didn't hold that charge or the other dislocation changed, which may be lower. A vacancy that hopped has no volume here.", "columns": ["x from the core's middle (Å)", "y", "the clean site's volume (% over the crystal's)", "nearest atoms", "binding (eV)"], "rows": [[-2.7, 0.3, null, "4 N at 1.64–1.95 Å from the defect's middle", 2.62], [-2.7, 0.3, -1.1, "4 N at 1.64–1.94 Å from the defect's middle", 2.62], [1.0, 2.3, 4.6, "3 N at 1.49–1.83 Å from the defect's middle", 1.44], [6.4, -6.0, 0.3, "4 N at 1.70–1.71 Å from the defect's middle", 0.08, "between the dislocations"]]}, "structures_in_r²SCAN": {"about": "Of the main states. Atoms are given in Å from the middle of the defect, with z along the line, and at the core y normal to {111}. The crystal's nearest neighbours are 1.56 Å apart.", "clean_core": {"period_ang": 2.55, "in_5.11_ang_of_line": {"rings_of_3_4_5_or_7_atoms": {}, "atoms_without_their_four_usual_neighbours": {"B bonded to 3 N": 2, "N bonded to 3 B": 2}}, "shortest_and_longest_bonds_ang": {"B–N": [1.35, 1.72]}, "least_and_greatest_bond_angle_deg": [99, 122]}, "at_the_core": {"ang_from_the_core's_middle": 0.7, "clean_site's_Voronoi_volume_percent_over_the_crystal's": 11.2, "clean_site's_neighbours": {"N": 3}, "electron's_potential_energy_at_the_clean_site_over_the_far_atoms'_eV": 0.19, "nearest_atoms": "3 N at 1.39–1.60 Å from the defect's middle", "ang_off_its_site": 0.0, "host_atoms_that_moved_over_0.3_bonds": 0, "moment_added_to_the_cell_muB": 2.0, "charge_correction_eV": 0.16, "atoms": ["N 1.13 -0.80 0.00", "N -1.42 -0.67 0.31", "N 0.12 1.57 -0.31", "B -2.05 -0.09 -1.00", "B -0.63 1.96 1.00", "B 0.00 0.02 -2.46", "B -0.02 -0.01 2.46", "B 2.45 -0.16 0.27", "B 1.00 -2.26 -0.27", "B 1.54 1.96 -0.52", "B -1.29 -2.14 0.52", "B -2.12 -0.10 1.44", "B -0.66 2.03 -1.44", "N -1.34 -0.60 -2.26", "N 0.09 1.46 2.26"]}, "in_the_perfect_crystal": {"nearest_atoms": "4 N at 1.69–1.70 Å from the defect's middle", "ang_off_its_site": 0.0, "host_atoms_that_moved_over_0.3_bonds": 0, "moment_added_to_the_cell_muB": 1.0, "charge_correction_eV": 0.66, "atoms": ["N 0.01 1.69 0.00", "N -1.59 -0.58 0.00", "N 0.80 -0.57 1.39", "N 0.80 -0.57 -1.39", "B -0.71 2.06 -1.23", "B -0.71 2.06 1.23", "B -2.18 -0.02 1.23", "B -2.18 -0.02 -1.23", "B 0.01 -0.01 2.51", "B 0.01 -0.01 -2.52", "B 1.43 2.07 0.00", "B -1.48 -2.04 0.00", "B 2.17 -0.01 -1.27", "B 2.17 -0.01 1.27", "B 0.73 -2.05 1.27", "B 0.73 -2.05 -1.27"]}}, "run_times": ["r²SCAN relaxation of the host alone in the dipole's cell, with a search for lower electronic states, in our DFT code (576 atoms): 15 s on one H100.", "a search of a defect's sites and shapes, with the learned potential PET-MAD, 2 runs (576 atoms): 403 to 678 s each on 16 vCPUs (AMD EPYC 9755).", "r²SCAN relaxation of the defect in the dipole's cell, with a search for lower electronic states, in our DFT code, 26 runs (575 atoms): 14 to 103 s each on one H100.", "relaxations with a learned potential, and not DFT, 22 runs (575 atoms): 3 to 15 s each on one shared H100.", "HSE06 single point of the defect in the dipole's cell, with a search for lower electronic states, in our DFT code, 5 runs (575 atoms): 22 to 32 s each on one H100.", "HSE06 single point of the host alone in the dipole's cell, with a search for lower electronic states, in our DFT code (576 atoms): 22 s on one H100.", "r²SCAN relaxation of carriers that the clean core traps, in the dipole's cell, with a search for lower electronic states, in our DFT code, 8 runs (576 atoms): 23 to 86 s each on one H100.", "r²SCAN relaxation of the host after the guest has left, in the dipole's cell, with a search for lower electronic states, in our DFT code (576 atoms): 23 s on one H100.", "HSE06 single point of carriers that the clean core traps, in the dipole's cell, with a search for lower electronic states, in our DFT code (576 atoms): 24 s on one H100.", "dielectric-dependent r²SCAN hybrid single point of the defect in the dipole's cell, with a search for lower electronic states, in our DFT code, 2 runs (575 atoms): 38 to 52 s each on one H100.", "dielectric-dependent r²SCAN hybrid single point of the host alone in the dipole's cell, with a search for lower electronic states, in our DFT code (576 atoms): 36 s on one H100.", "r²SCAN relaxation of the host alone in the perfect supercell, with a search for lower electronic states, in our DFT code (576 atoms): 13 s on one H100.", "r²SCAN relaxation of the defect in the perfect supercell, with a search for lower electronic states, in our DFT code, 4 runs (575 atoms): 16 to 81 s each on one H100.", "HSE06 single point of the defect in the perfect supercell, with a search for lower electronic states, in our DFT code, 4 runs (575 atoms): 30 to 56 s each on one H100.", "HSE06 single point of the host alone in the perfect supercell, with a search for lower electronic states, in our DFT code (576 atoms): 31 s on one H100.", "dielectric-dependent r²SCAN hybrid single point of the defect in the perfect supercell, with a search for lower electronic states, in our DFT code (575 atoms): 115 s on one H100.", "dielectric-dependent r²SCAN hybrid single point of the host alone in the perfect supercell, with a search for lower electronic states, in our DFT code (576 atoms): 41 s on one H100."]}